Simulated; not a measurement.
{"formula": "C17H19NO3", "space_group": "P2_1", "property": "refractive index and optical absorption", "method": {"name": "r²SCAN+rVV10 by independent particles, moved to HSE06's gap, without excitons, local fields, phonons or spin–orbit coupling", "program": "dft", "known_error": "In our tests on three crystals of molecules or rare-gas atoms the refractive index was 6 to 9% too high, partly because their relaxed cells are denser than the measured ones."}, "notes": ["Local fields, which are strong in a molecule or a molecular ion, would lower the index most along its bonds, and can halve the birefringence, though they hardly changed a carbonate's.", "The onsets rest on HSE06's gap, which is too narrow in such crystals, and leave out excitons, which lower a real edge and so take back much of that error, or reverse it. In our two tests, that gap lay 0.3 and 0.4 eV above the measured edge of absorption.", "Coordinates of k are in the reciprocal axes of the conventional cell.", "The remaining notes are on the crystal's structure and ground state.", "In a crystal of molecules, the gap in r²SCAN+rVV10 was typically 35 to 45% narrower than by G₀W₀ in our tests."], "values": {"refractive_index_at_long_wavelengths": 1.79, "electronic_permittivity": 3.21, "refractive_index_at_589_nm": 1.87, "refractive_index_at_589_nm_by_polarisation": {"at 33° from a": 1.75, "at 47° from c": 1.91, "along b": 1.94}, "birefringence_at_long_wavelengths": 0.133, "birefringence_at_589_nm": 0.188, "abbe_number": 11, "onset_of_direct_absorption_at_1_per_μm_eV": 3.13, "onset_above_band_gap_eV": 0.02, "onset_of_direct_absorption_at_10_per_μm_eV": 3.13, "direct_absorption_at_589_nm_per_μm": 0, "efficiency_of_an_ideal_solar_cell_0.5_μm_thick_by_direct_absorption_percent": 1.6}, "structure": {"cell": {"a": 9.866, "b": 6.352, "c": 11.475, "beta": 104.09}, "sites": [["C", "2a", -0.0041, 0, 0.3745], ["C", "2a", -0.0043, 0.8999, 0.72], ["C", "2a", 0.1112, 0.2576, 0.2786], ["C", "2a", 0.1065, 0.0563, 0.3255], ["C", "2a", 0.1107, 0.6424, 0.6213], ["C", "2a", 0.1058, 0.8429, 0.6704], ["C", "2a", 0.1232, 0.8433, 0.0494], ["C", "2a", 0.2097, 0.4879, 0.9459], ["C", "2a", 0.2233, 0.5812, 0.5601], ["C", "2a", 0.242, 0.2908, 0.9027], ["C", "2a", 0.2781, 0.5583, 0.0585], ["C", "2a", 0.3404, 0.1639, 0.9736], ["C", "2a", 0.3529, 0.4799, 0.6413], ["C", "2a", 0.3872, 0.4359, 0.1348], ["C", "2a", 0.4121, 0.2316, 0.0899], ["C", "2a", 0.4459, 0.3882, 0.5633], ["C", "2a", 0.5013, 0.088, 0.1657], ["H", "2a", -0.0066, 0.8445, 0.4132], ["H", "2a", -0.0093, 0.0575, 0.7554], ["H", "2a", 0.0335, 0.74, 0.0465], ["H", "2a", 0.1156, 0.9827, 0.1022], ["H", "2a", 0.1241, 0.8904, 0.9581], ["H", "2a", 0.1291, 0.5831, 0.8889], ["H", "2a", 0.1987, 0.3044, 0.2428], ["H", "2a", 0.1806, 0.4689, 0.4884], ["H", "2a", 0.191, 0.9466, 0.326], ["H", "2a", 0.1872, 0.9563, 0.6665], ["H", "2a", 0.1856, 0.2411, 0.814], ["H", "2a", 0.258, 0.7181, 0.5168], ["H", "2a", 0.3244, 0.3529, 0.6952], ["H", "2a", 0.3635, 0.009, 0.9435], ["H", "2a", 0.3886, 0.2528, 0.5149], ["H", "2a", 0.4241, 0.7194, 0.3147], ["H", "2a", 0.4479, 0.7846, 0.6988], ["H", "2a", 0.4558, 0.5051, 0.4959], ["H", "2a", 0.4872, 0.4294, 0.8661], ["O", "2a", 0.2496, 0.7414, 0.1085], ["O", "2a", 0.4193, 0.8349, 0.3713], ["O", "2a", 0.4544, 0.503, 0.2379], ["N", "2a", 0.4291, 0.6338, 0.7252]], "relaxed_in": "r²SCAN+rVV10", "starting_structure": "a measured one from the Crystallography Open Database"}, "ground_state": {"method": "r²SCAN+rVV10", "program": "dft", "energy_above_hull_meV_per_atom": 182, "magnetic_order": "none"}, "notes_on_the_results": {"notes": ["Every transition is moved up by 0.74 eV, which makes the least direct gap 3.13 eV, as in HSE06. That is also its band gap, to within 0.02 eV.", "The transition across r²SCAN+rVV10's least direct gap, at a point near k = (0.5, 0.42, −0.5), is weak: its Kane energy 2|p|²/m is 0.40 eV, as a mean over polarisations. That is summed over the 2 transitions within about 0.03 eV of the lowest. The first transition at that point whose mean Kane energy is 1 eV or more lies 1.13 eV higher. But absorption is strong just above that gap, so the transition across the least direct gap doesn't describe the edge.", "The polarisations' onsets lie close together: their spread, from where one reaches 1 per μm to where all do, is 0.01 eV.", "Up to 10 eV, the mean ε₂, smoothed by 0.1 eV, has peaks of 3.4 at 4.3 eV, 1.9 at 5.2 eV and 5.0 at 5.9 eV.", "Sunlight (AM1.5G) offers 1.3 mA/cm² above the band gap of 3.11 eV, of which a film 500 nm thick on a mirror, with no reflection at its front, absorbs 0.6. With only the radiative loss of a perfect absorber with that gap, a film's efficiency would be 1.6%."]}, "run_times": {"this_property": ["HSE06 single point with band energies (80 atoms, 18 k-points, bands at 8 k-points): 56 s on 32 vCPUs (AMD EPYC).", "r²SCAN+rVV10 single point with independent-particle optics (80 atoms, 32 k-points, 16-point k-mesh for the optics, 289 bands, k·p interpolation between the k-points): 1.9 min on 16 vCPUs (Intel Xeon).", "r²SCAN+rVV10 single point with independent-particle optics (80 atoms, 32 k-points, 1 k-point for the optics, 101 empty bands): 36 s on 16 vCPUs (AMD EPYC).", "Together these used 70 vCPU-minutes."]}}